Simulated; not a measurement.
{"formula": "Ca3Al2TiSi3O13F2", "space_group": "P-1", "property": "relaxed structure and formation energy", "method": {"name": "r²SCAN", "program": "dft", "known_error": "On oxides and halides in our tests, it missed measured formation enthalpies by 0.07 eV per atom and volumes by 1% on average. Its competing phases and elements may have used any of our builds. Put on one zero, their energies agreed within 0.13 meV per atom in nine of ten, but about one magnetic run in fifty ended in another state."}, "notes": ["A learned potential took the relaxation's first steps, and DFT finished it. No distortion of lower symmetry was looked for, except any that an order of spins or orbitals brings, so the crystal may be unstable against one.", "The hull is built from a list of measured and predicted phases of these elements, in the same method. Most of those were relaxed by a learned potential and then loosely by DFT, which in a few left the potential's cell as it was.", "In our tests the cohesive energies of 22 transition metals missed by 0.4 eV per atom on average, and a compound carries its elements' errors in proportion.", "A label such as Ca1 counts that element's sites, in the structure's order.", "Our list of phases has no other structure of this formula, so none was compared.", "The relaxed crystal is itself among the listed phases, one from the Materials Project.", "In a wide-gap oxide of Ti, V, Nb, Ta, Mo or W, the gap in r²SCAN is typically 0 to 15% below the measured edge of absorption, by our tests."], "structure": {"cell": {"a": 5.369, "b": 6.97, "c": 14.681, "alpha": 83.85, "beta": 87.11, "gamma": 75.56}, "sites": [["Ca", "2i", 0.1133, 0.4738, 0.7746], ["Ca", "2i", 0.2191, 0.1965, 0.5541], ["Ca", "2i", 0.4421, 0.142, 0.1128], ["Al", "2i", 0.3334, 0.1678, 0.335], ["Al", "2i", 0.3336, 0.6683, 0.3356], ["Ti", "1a", 0, 0, 0], ["Ti", "1c", 0, 0.5, 0], ["Si", "2i", 0.0882, 0.9767, 0.767], ["Si", "2i", 0.2476, 0.6871, 0.5611], ["Si", "2i", 0.4221, 0.6451, 0.1107], ["O", "2i", 0.004, 0.1853, 0.6998], ["O", "2i", 0.0421, 0.184, 0.4136], ["O", "2i", 0.0997, 0.2264, 0.0222], ["O", "2i", 0.1192, 0.0326, 0.8707], ["O", "2i", 0.1235, 0.1568, 0.2357], ["O", "2i", 0.2111, 0.5126, 0.1082], ["O", "2i", 0.2173, 0.6362, 0.4568], ["O", "2i", 0.2975, 0.4983, 0.914], ["O", "2i", 0.3285, 0.4791, 0.629], ["O", "2i", 0.3534, 0.8454, 0.039], ["O", "2i", 0.377, 0.8465, 0.7429], ["O", "2i", 0.4529, 0.7002, 0.2139], ["O", "2i", 0.4582, 0.8213, 0.5647], ["F", "2i", 0.2458, 0.4405, 0.3121], ["F", "2i", 0.4215, 0.8958, 0.3587]], "relaxed_in": "r²SCAN", "before_relaxation": {"source": "a calculated one from the Materials Project", "space_group": "P-1", "cell": {"a": 5.423, "b": 7.078, "c": 14.819, "alpha": 84, "beta": 87.21, "gamma": 75.35}, "sites": [["Ca", "2i", 0.1134, 0.4742, 0.775], ["Ca", "2i", 0.2186, 0.1974, 0.5539], ["Ca", "2i", 0.4405, 0.1409, 0.1123], ["Al", "2i", 0.3333, 0.1673, 0.3349], ["Al", "2i", 0.3335, 0.668, 0.3357], ["Ti", "1a", 0, 0, 0], ["Ti", "1c", 0, 0.5, 0], ["Si", "2i", 0.0882, 0.9769, 0.7669], ["Si", "2i", 0.2479, 0.6874, 0.5613], ["Si", "2i", 0.4221, 0.6449, 0.1107], ["O", "2i", 0.0036, 0.1846, 0.6999], ["O", "2i", 0.0431, 0.1851, 0.4137], ["O", "2i", 0.0967, 0.2269, 0.022], ["O", "2i", 0.1191, 0.0308, 0.8711], ["O", "2i", 0.1224, 0.1571, 0.2356], ["O", "2i", 0.2126, 0.5124, 0.1075], ["O", "2i", 0.2167, 0.6386, 0.4567], ["O", "2i", 0.2962, 0.4961, 0.9143], ["O", "2i", 0.3292, 0.4796, 0.6288], ["O", "2i", 0.3531, 0.8456, 0.0397], ["O", "2i", 0.3789, 0.8492, 0.7434], ["O", "2i", 0.4533, 0.6981, 0.2142], ["O", "2i", 0.4578, 0.8212, 0.5651], ["F", "2i", 0.2447, 0.4404, 0.3123], ["F", "2i", 0.4218, 0.895, 0.3592]]}}, "values": {"formation_energy_eV_per_atom": -3.396, "energy_above_hull_meV_per_atom": 4, "cohesive_energy_eV_per_atom": 6.35, "band_gap_eV": 3.66, "gap_is_direct": false, "least_direct_gap_eV": 3.67, "density_g_per_cm3": 3.47, "volume_Å3_per_atom": 11.02, "magnetic_order": "none", "dimensions_of_bonding": 3, "is_polar": false, "nearest_neighbours_Å": {"Si–O": 1.63, "Al–F": 1.83, "Ti–O": 1.84, "Ca–O": 2.24, "Ca–F": 2.28}, "neighbours": {"Ca1": "1 F at 2.28 Å, 8 O (6 at 2.35 to 2.59 and 2 at 3.24 Å) and 1 Si at 2.97 Å [2 more O at 3.44 to 3.53 Å]", "Ca2": "1 F at 2.29 Å, 8 O (6 at 2.33 to 2.60 and 2 at 3.24 to 3.28 Å), 1 Si at 2.99 Å and 4 Al at 3.26 to 3.37 Å [2 more O at 3.48 to 3.50 Å]", "Ca3": "8 O (7 at 2.24 to 2.59 and 1 at 3.14 Å) and 1 Si at 3.04 Å [1 more O at 3.26 Å]", "Al1 and Al2": "2 F at 1.83 to 1.84 Å and 4 O at 1.87 to 1.92 Å [AlF₂O₄ octahedron]", "Ti1 and Ti2": "6 O at 1.84 to 2.02 Å [TiO₆ octahedron, angles 87 to 93°]", "Si1, Si2 and Si3": "4 O at 1.63 to 1.64 Å [SiO₄ tetrahedron, angles 102 to 113°]", "O1, O5, O9 and O13": "1 Si at 1.64 Å, 1 Al at 1.91 to 1.92 Å (Si–O–Al 128°) and 2 Ca at 2.38 to 2.60 Å", "O2, O7 and O11": "1 Si at 1.63 to 1.64 Å, 1 Al at 1.87 to 1.88 Å (Si–O–Al 144 to 146°) and 2 Ca (1 at 2.33 to 2.39 and 1 at 3.24 to 3.28 Å)", "O3": "2 Ti at 1.84 and 1.85 Å (141° apart) and 1 Ca at 2.24 Å", "O4 and O8": "1 Si at 1.63 to 1.64 Å, 1 Ti at 1.98 Å (Si–O–Ti 140 to 144°) and 2 Ca (1 at 2.36 to 2.38 and 1 at 3.14 to 3.24 Å)", "O6 and O10": "1 Si at 1.63 Å, 1 Ti at 2.01 to 2.02 Å (Si–O–Ti 126°) and 2 Ca at 2.38 to 2.59 Å", "O12": "1 Si at 1.63 Å, 1 Al at 1.88 Å (Si–O–Al 143°) and 1 Ca at 2.35 Å", "F1 and F2": "2 Al at 1.83 to 1.84 Å (143 to 144° apart) and 1 Ca at 2.28 to 2.29 Å"}, "shortest_distances_of_other_pairs_Å": {"Al–Si": 3.19, "Ti–Si": 3.26, "Ca–Ti": 3.33, "Al–Al": 3.48, "Ti–Ti": 3.48, "Si–Si": 3.76, "Ca–Ca": 3.89}, "lowest_mixture_of_other_formulas": [{"formula": "Ca2AlTiSi2O9F", "space_group": "P1", "share_of_atoms": 0.667, "formation_energy_eV_per_atom": -3.381, "structure_is_from": "the Materials Project"}, {"formula": "CaAlSiO4F", "space_group": "C2/c", "share_of_atoms": 0.333, "formation_energy_eV_per_atom": -3.435, "structure_is_from": "the Materials Project"}], "energy_above_that_mixture_meV_per_atom": 4}, "notes_on_the_results": {"notes": ["Through its 8 O and 1 F, Ca1 shares edges with 3 Ca, 3 Al, 1 Ti and 3 Si, and corners with 1 Ca, 1 Al, 1 Ti and 2 Si. Through its 8 O and 1 F, Ca2 shares edges with 4 Ca, 4 Al and 3 Si, and corners with 2 Al and 2 Si. Through its 8 O, Ca3 shares edges with 3 Ca, 1 Al, 3 Ti and 2 Si, and corners with 1 Ca, 1 Ti and 3 Si. Through its 4 O and 2 F, Al1 shares edges with 4 Ca, and corners with 2 Ca, 2 Al (Al–F–Al 143 to 144°) and 4 Si. Through its 4 O and 2 F, Al2 shares edges with 4 Ca, and corners with 1 Ca, 2 Al (Al–F–Al 143 to 144°) and 4 Si. Through its 6 O, each Ti shares edges with 4 Ca, and corners with 2 Ca, 2 Ti (Ti–O–Ti 141°) and 4 Si. Through its 4 O, Si1 shares edges with 3 Ca, and corners with 2 Ca, 3 Al and 1 Ti. Through its 4 O, Si2 shares edges with 3 Ca, and corners with 2 Ca and 4 Al. Through its 4 O, Si3 shares edges with 2 Ca, and corners with 3 Ca, 1 Al and 3 Ti.", "The formation energy is relative to fcc Ca, fcc Al, ω-Ti (lower in r²SCAN than its usual form), diamond Si, O₂ molecules and F₂ molecules.", "No moments survive from a start with parallel spins.", "The band gap is indirect, from a point near k = (0.11, 0.09, 0.21) to Γ. At their nearest, the two edges' k-points lie 0.16 Å⁻¹ apart. The least direct gap lies at Γ. Here k is in the reciprocal axes of the conventional cell."]}, "run_times": {"relaxation_and_ground_state": ["The learned potential PET-MAD, first guess at the structure, which DFT may not use (48 atoms): 22 s on 4 vCPUs (Intel Xeon).", "r²SCAN single point, 2 runs (48 atoms): 57 s (24 k-points, spin-polarised) and 67 s (80 k-points) on 4 vCPUs.", "r²SCAN relaxation (48 atoms, 24 k-points, 5 steps): 45 s on 4 vCPUs (AMD EPYC 9R45).", "r²SCAN single point with band energies, 3 runs (48 atoms, 24 k-points): from 45 s (bands at 17 k-points) to 2.1 min (bands at 25 k-points) on 4 vCPUs (Intel Xeon), summing to 4.7 min.", "Together these used 31 vCPU-minutes."]}}